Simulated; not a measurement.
{"formula": "Y5AlSe4", "space_group": "I4/m", "property": "Bader charges", "method": {"name": "r²SCAN, with Bader's analysis of the density", "program": "our DFT code", "known_error": "In our tests on over 100 crystals, our DFT code's and VASP's mean charges of an element differed by 0.01 e in the median, and by about 0.3 e at most, in perchlorates, where our DFT code's match a calculation with all the electrons."}, "notes": ["Sites are numbered by element in the order of the structure's list, and are given only where an element's atoms differ by 0.05 e or more.", "A Bader charge is not an oxidation state: in a salt it's usually smaller, and in an alloy it also counts how the atoms share the space.", "Our own script averages the atoms' charges, and gives any maximum of the density on a bond between two like atoms of a non-metal or metalloid to those atoms.", "Electrons between the atoms, as in an electride, count as an atom's unless the density has a maximum there."], "values": {"mean_charges_e": {"Y": 1.66, "Al": -1.96, "Se": -1.58}, "charges_of_unlike_sites_e": {"Y1": 1.58, "Y2": 1.68}, "mean_basin_volumes_Å3": {"Y": 16.7, "Al": 35.2, "Se": 32.2}}, "structure": {"cell": {"a": 9.237, "c": 5.807}, "sites": [["Y", "2a", 0, 0, 0], ["Y", "8h", 0.2044, 0.4021, 0], ["Al", "2b", 0, 0, 0.5], ["Se", "8h", 0.0983, 0.6973, 0]], "relaxed_in": "r²SCAN", "starting_structure": "a calculated one from the Alexandria database"}, "ground_state": {"method": "r²SCAN", "program": "our DFT code", "energy_above_hull_meV_per_atom": 3, "magnetic_order": "none"}, "run_times": {"this_property": ["Our DFT code, r²SCAN single point with Bader charges (10 atoms, 360 k-points): 26 s on 4 vCPUs (AMD EPYC)."]}}